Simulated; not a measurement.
{"formula": "V3O5F", "space_group": "P-1", "property": "effective masses", "method": {"name": "r²SCAN+U without spin–orbit coupling or phonons, as the bare bands' conductivity masses, averaged over each edge's carriers at 300 K", "program": "The DFT code and BoltzTraP2 26.3.1", "known_error": "We have no test on magnets, whose masses depend strongly on the functional and the U."}, "notes": ["A carrier's mass is the harmonic mean over directions.", "The distance to the next band is the least at one k-point, among the states within 0.1 eV of the edge.", "A density-of-states mass is that of one band with both spins which would hold as many carriers.", "The moments are held in their order, which a real crystal may have lost at 300 K. Another order, even of nearly the same energy, can halve or double a heavy mass.", "These masses can depend strongly on the U, and with the same U two codes differed by a quarter in one of our tests. Real carriers in such a crystal may hop as small polarons, which are left out.", "Coordinates of k are in the reciprocal axes of the conventional cell.", "The remaining notes are on the crystal's structure and ground state.", "In our tests on oxides, the gap in r²SCAN with a U missed measured ones by 0.5 eV on average, and was about as often too wide as too narrow.", "r²SCAN+U can choose the wrong magnetic order, or give one to a crystal that really has none."], "caution": "Some of these results are doubtful; see the notes after them.", "values": {"electron_mass_mₑ": 1.7, "electron_masses_by_direction_mₑ": {"at 14° from [111]": 0.79, "at 2° from [11−1]": 2.4, "at 2° from [1−10]": 11}, "electron_density_of_states_mass_mₑ": 2.8, "effective_density_of_conduction_states_at_300_K_per_cm3": 1.2e+20, "conduction_bottom_at": "near k = (−0.17, 0.17, 0.12)", "distance_to_the_next_conduction_band_of_its_spin_eV": 0.01, "distance_to_the_conduction_bottom_of_the_other_spin_eV": 1.08, "hole_mass_mₑ": 2.1, "hole_masses_by_direction_mₑ": {"at 3° from [110]": 0.92, "at 3° from [1−10]": 3.9, "normal to the ab plane": 13}, "hole_density_of_states_mass_mₑ": 3.3, "effective_density_of_valence_states_at_300_K_per_cm3": 1.5e+20, "valence_top_at": "near k = (0.61, 0.38, 0.36)", "distance_to_the_next_valence_band_of_its_spin_eV": 0.22, "distance_to_the_valence_top_of_the_other_spin_eV": 1.92}, "structure": {"cell": {"a": 5.443, "b": 5.449, "c": 6.925, "alpha": 73.6, "beta": 73.73, "gamma": 73.56}, "sites": [["V", "1a", 0, 0, 0], ["V", "1b", 0, 0, 0.5], ["V", "2i", 0.2969, 0.3705, 0.1642], ["V", "2i", 0.3426, 0.3446, 0.6497], ["O", "2i", 0.03, 0.6384, 0.172], ["O", "2i", 0.1096, 0.1078, 0.1987], ["O", "2i", 0.2383, 0.2321, 0.4714], ["O", "2i", 0.3043, 0.6919, 0.501], ["O", "2i", 0.4296, 0.4247, 0.8739], ["F", "2i", 0.3718, 0.9595, 0.8264]], "relaxed_in": "r²SCAN+U (U = 1 eV on V)", "starting_structure": "a calculated one from the Materials Project"}, "ground_state": {"method": "r²SCAN+U", "program": "dft", "energy_above_hull_meV_per_atom": 11, "magnetic_order": "ferromagnetic"}, "notes_on_the_results": {"notes": ["HSE06 puts the conduction bottom near k = (−0.28, 0.24, 0.11), so the electrons' masses may differ from these.", "The gap of these bands, 0.12 eV, is well under HSE06's, 1.10, but HSE06 can overstate the gaps of such compounds, so either may be the nearer.", "The real crystal may be a metal, without these band edges.", "The remaining notes are on the crystal's structure and ground state.", "The crystal lies 11 meV per atom above another structure of this formula, one from the Materials Project in space group Pmn2_1."]}, "run_times": {"this_property": ["r²SCAN+U single point with band energies, 6 runs (18 atoms, 240 k-points, spin-polarised): from 33 s (bands at 2 k-points) to 1.8 min (bands at 320 k-points) on 16 vCPUs (Intel Xeon), summing to 5.9 min.", "BoltzTraP2, band interpolation and Boltzmann transport (18 atoms, 7 bands, 673 irreducible k-points): 21 s on 4 vCPUs (AMD EPYC).", "Together these used 96 vCPU-minutes."]}}